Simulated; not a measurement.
{"title": "A matched pair for the selective deposition of Mo: MoCl₅, with Hacac as the inhibitor, on Mo(110) and on hydroxylated Si₃N₄", "precursor": "MoCl₅ [molybdenum pentachloride]", "inhibitor": "Hacac [acetylacetone (enol)]", "co-reactant": "H₂ [hydrogen]", "series": ["Selective deposition: MoCl₅ [molybdenum pentachloride], after each inhibitor, on two surfaces. The first is bare Mo(110), and the second is β-Si₃N₄(0001) with 6.0 OH and 6.0 NH per nm²", "Selective deposition: MoCl₅ [molybdenum pentachloride], after Hacac [acetylacetone (enol)], on two surfaces. The first is bare Mo(110), and the second is each member in turn"], "method": "Plane-wave PAW DFT, on periodic slabs. Learned potentials quenched any glass and proposed the poses and paths, and r²SCAN+rVV10 refined the lowest, so it gives the structures, bond lengths and charges. The other functionals' energies are single points on those structures, with hybrids only where the slab has a gap. A lower pose or path may exist, and only a few sorts of first reaction were searched. On a layer those were up to three sorts at what is left of the surface, and one attack on the inhibitor.", "known_errors": "Such calculations failed our test of whether they predict a measured selectivity. A kinetic rule, which we fixed beforehand, turned their energies into a call of growth on one surface, on the other, or with no selectivity. It was right for 22 of 50 published cases (44%), where always saying “no selectivity” is right for 25. Of the 25 selective cases it got 6 and had 3 backwards, and it called 9 of the other 25 selective. Where all the functionals agreed it was right for 19 of 38. On 24 further cases it got 11, as does that same guess. This tests the slabs, the energies and that rule together, and says nothing of any one energy's accuracy. The simpler comparisons of rates that are given here weren't tested themselves, and neither they nor the methods' agreement should be read as a forecast of whether or where a film grows. Each surface is one small, ideal patch, which is taken to stay as it is. A rate is that of the most reactive site that was found, however scarce, so a face with few such sites can seem as reactive as one with many. Steps, grain boundaries, dirt, later reactions, the precursor's decomposition in the gas and the growth of nuclei are left out, so a ratio of first steps' rates isn't a film's selectivity. This method's transition states missed our check against measurements: r²SCAN+rVV10 put 18 of 19, mostly of small molecules on silicon and metals, lower against the gas than experiments do, and was off by 0.38 eV on average (76% of their mean size, or 3.7 decades in a rate at 250 °C), and rev-vdW-DF2 by 0.30 eV (59%). A second check judged r²SCAN+rVV10's mean errors by pass marks that we fixed beforehand. Its measurements are mostly of small molecules, and its desorptions mostly of weakly bound ones, near 200 K. The 55 free-energy barriers to desorption from metals were 22% off, mostly too high, which passes, but is no better than guessing one value for all (rev-vdW-DF2 was 30% off, mostly too low, and misses). Without Au and Ag r²SCAN+rVV10's error is 32%, which would miss. The 31 on bare oxides and graphite were 18% off, which passes (rev-vdW-DF2 was 29% off, and misses). The 20 prefactors of desorption were 1.5 decades off, mostly too high, which only just passes, but is no better than guessing one value for all. The 16 free-energy barriers to a first reaction on metals were 26% off, mostly too low, which misses (rev-vdW-DF2 was 26% off, mostly too low, and misses). The 14 free-energy barriers to a layer's decomposition on metals were 51% off, mostly too high, which misses, and is no better than guessing one value for all (rev-vdW-DF2 was 50% off, and misses). The worst was four times too high, in a perfect layer that left its fragments no free site, and 3 more layers gave no value. The 10 chances that a precursor reacts at a collision were 4.2 decades off, too high in 8, which misses, and is no better than guessing one value for all (rev-vdW-DF2 was 4.0 decades off, too high in 8, and misses). About half of those references are our estimates from the dose that saturates a face, whereas the calculation is for its best site. The 12 chances that H₂ or CH₄ reacts at a collision with a metal were 1.6 decades off, too high in 12, which passes (rev-vdW-DF2 was 1.0 decades off, too high in 10, and passes). The 43 full layers' densities were 27% off, which misses. On metals the outcome was right for 42 of 43 molecules that react on heating, and 18 of 27 that leave whole, which misses. Another 5 of its slowest cases hadn't ended. No rate was checked for a precursor of Mo, Ru or Hf, on a native oxide, or for any precursor on a layer. The hydroxylated Si₃N₄ slab isn't in its lowest form. The values here count from the slab as it was prepared, unless they say otherwise.", "definitions": "Energies are electronic ones, in eV, with no zero-point term. A binding energy, a top and a reaction energy count from the surface and the molecule apart, and are negative where they lie lower. A reaction's top is its highest saddle, or what stands in for one, and its products may lie higher still. Its barrier is that top above the whole molecule's bound state, as it's given. No barrier was searched between that state and the gas or a path's start, so the desorption barrier is taken as the binding's size. A reaction's values are those of the site where its path was followed, and its product may lie lower at another. A table of the fastest reaction's rates takes each method's own fastest at each temperature. But on a layer each reaction's way in from the gas was followed too, and gives the top where it's the harder step. A layer's loss counts from the intact layer, with any co-reactant apart. It's that of one of the better-held molecules, so a weaker one may go sooner, and the last ones later. A method that has no value for it is given r²SCAN+rVV10's in the fates. Those and the uptakes are a freshly dosed layer's, before any co-reactant. A star marks what is bound to the surface, and ·H a molecule or ligand that has taken up a hydrogen.", "rates": {"about": "Rates are by transition-state theory, from each named method's energies on r²SCAN+rVV10's structures, with a value for each temperature. The spread is the range of the methods' logarithms. rev-vdW-DF2 and optB88-vdW are close kin, so their agreement shows little. Gases are ideal, with their translation, rigid rotation, symmetry number and spin. Calculated vibrations are r²SCAN+rVV10's harmonic ones, of the whole molecule and of the surface's light atoms that it engages. A small imaginary one counts as real, and any under 50 cm⁻¹ is raised to that. Vibrations from the clean face are r²SCAN+rVV10's harmonic ones for the same sort of state without the inhibitor, so they leave out any entropy that crowding takes. Estimated vibrations come from a rule of ours, which turns a gas's rigid motions into soft vibrations and is fitted to calculated ones, so their prefactors are only typical ones. On 919 calculated states, most of them outside that fit, it misses the free energy's thermal part by 12% on average (about 13-fold in a rate at 280 °C), and by far more with bulky ligands, so it's shifted to match a like calculated state where there is one. Every site is taken to cover 0.2 nm², to match the calculated one, to ignore its neighbours and to trap each molecule that strikes it while it's empty. Desorption follows from that by detailed balance. “At once” marks a constant over kT/h, about 10¹³ s⁻¹, where this theory fails and no spread is given. A reaction's rate is how fast an unreacted site is converted for good, if that were its only reaction. A product can fall back until its by-product leaves, or until a further step uses it up, which is assumed to take a second. Only the time that a site spends unreacted is counted, so a rate can exceed that step's. A reaction with no barrier, whose product lies below the bound molecule, is taken straight from the gas, with no wait as that molecule, so its rate is an upper limit. A layer's group that leaves as a molecule counts as lost only once it's in the gas. An H atom that splits off an arriving molecule on a metal is assumed not to return. The rate includes the wait for a molecule, so it can't exceed the collisions, and methods that all reach that limit may still differ on the barrier. Tunnelling, other conformers and a weakly bound molecule's free gliding are left out, so the spread isn't the whole error. These are single steps on an ideal face, and not rates of growth.", "celsius": [250, 400, 550], "pressures_Pa": {"precursor": 10, "inhibitor": 100, "co-reactant": 100}}, "surfaces": {"Mo(110)": {"is": "bare Mo(110)", "work_function_eV": {"r²SCAN+rVV10": 4.74}}, "hydroxylated Si₃N₄": {"is": "β-Si₃N₄(0001) with 6.0 OH and 6.0 NH per nm²", "note": "The crystal's own narrow channels run straight through the slab, to its held back. Its lowest empty level lies at its back.", "slab's_band_edges_from_the_vacuum_eV": {"r²SCAN+rVV10": {"highest_filled": -6.61, "lowest_empty": -1.92}, "HSE06-D3(BJ)": {"highest_filled": -7.25, "lowest_empty": -2.17}}}}, "precursor_on_the_clean_surfaces": {"Mo(110)": {"cell": "1.12 nm², 64 atoms before the gas, 3×3 k-points and 510 eV", "doubts": ["Some of these results are doubtful; see the notes after them."], "whole_molecule": {"held_by": "4 bonds between its Mo and the face's Mo and 8 bonds between its Cl and the face's Mo", "shortest_distances_Å": {"its Mo to the face's Mo": 2.58, "its Cl to the face's Mo": 2.41}, "its_most_stretched_bond": "Mo–Cl, by 16%", "bader_charge_of_the_bound_molecule_e": -1.8, "binding_energy_eV": {"r²SCAN+rVV10": -6.78, "rev-vdW-DF2": -6.31, "optB88-vdW": -6.23, "spread": "0.55 eV (8%)"}, "vibrations": "calculated", "desorption": {"log10_prefactor_per_second_at_400_C": 17.4, "log10_rate_constant_per_second": {"r²SCAN+rVV10": [-46.6, -32.3, -23.3], "rev-vdW-DF2": [-42.0, -28.8, -20.4], "optB88-vdW": [-41.3, -28.2, -19.9], "spread": [5.3, 4.1, 3.4]}}}, "fastest_reaction_by_r²SCAN+rVV10_at_400_C": {"equation": "MoCl₅ → MoCl₄* + Cl*", "doubts": ["Some of these results are doubtful; see the notes after them."], "sort": "scission of its Mo–Cl bond", "bader_charge_of_the_gas's_atoms_at_its_end_e": -2.19, "reaction_energy_eV": {"r²SCAN+rVV10": -7.56, "rev-vdW-DF2": -6.98, "optB88-vdW": -6.85, "spread": "0.71 eV (9%)"}, "vibrations": "calculated", "notes_on_the_results": {"doubts": ["No barrier was found on the path to its product, so its rate is an upper limit."]}}, "notes_on_the_results": {"doubts": ["The search for poses also met a reacted state (MoCl₅ → MoCl₃* + Cl* + Cl*) at about -7.7 eV in r²SCAN+rVV10, below the bound molecule and every product on the surface that is given. No path to it is given, so the molecule may be held more firmly than these values and rates suggest."]}}, "hydroxylated Si₃N₄": {"cell": "1.50 nm², 150 atoms before the gas, 1×1 k-points and 540 eV", "doubts": ["Some of these results are doubtful; see the notes after them."], "whole_molecule": {"held_by": "1 bond between its Mo and the face's O and 5 hydrogen bonds between its Cl and the face's H", "shortest_distances_Å": {"its Mo to the face's O": 1.87, "its Cl to the face's H": 2.06}, "its_most_stretched_bond": "Mo–Cl, by 9%", "bader_charge_of_the_bound_molecule_e": -0.36, "binding_energy_eV": {"r²SCAN+rVV10": -1.74, "rev-vdW-DF2": -1.49, "optB88-vdW": -1.75, "HSE06-D3(BJ)": -1.89, "spread": "0.40 eV (23%)"}, "vibrations": "calculated", "desorption": {"log10_prefactor_per_second_at_400_C": 18.0, "log10_rate_constant_per_second": {"r²SCAN+rVV10": [2.3, 5.9, 8.1], "rev-vdW-DF2": [4.8, 7.8, 9.6], "optB88-vdW": [2.3, 5.8, 8.0], "HSE06-D3(BJ)": [1.0, 4.8, 7.2], "spread": [3.8, 3.0, 2.4]}}}, "fastest_reaction_by_r²SCAN+rVV10_at_400_C": {"equation": "O–H* + MoCl₅ → O–MoCl₄* + HCl", "doubts": ["Its top is the highest structure on the lowest way through all that DFT's search calculated, and may be no true saddle.", "Some of these results are doubtful; see the notes after them."], "sort": "exchange of its Cl with the face's O–H", "lengths_at_its_top_Å": {"O–H, parting": 3.96, "H–Cl, forming": 1.48, "Mo–O, forming": 1.82}, "reaction_energy_with_the_by_product_in_the_gas_eV": {"r²SCAN+rVV10": -0.41, "rev-vdW-DF2": -0.28, "optB88-vdW": -0.49, "HSE06-D3(BJ)": -0.63, "spread": "0.35 eV (85%)"}, "desorption_barrier_of_the_by_product_eV": {"r²SCAN+rVV10": 0.38, "rev-vdW-DF2": 0.35, "optB88-vdW": 0.4, "HSE06-D3(BJ)": 0.4, "spread": "0.05 eV (13%)"}, "vibrations": "calculated", "log10_prefactor_per_second_at_400_C": 13.7, "notes_on_the_results": {"doubts": ["An approximate top stands in for its transition state, so its rate is rough."]}}, "notes_on_the_results": {"doubts": ["2 of the face's protons moved to, or well towards, another atom under the bound molecule. The binding includes that, and no barrier to it was searched for."]}}}, "inhibitor_on_the_clean_surfaces": {"Mo(110)": {"cell": "1.12 nm², 64 atoms before the gas, 3×3 k-points and 540 eV", "whole_molecule": {"held_by": "2 bonds between its O and the face's Mo and 6 bonds between its C and the face's Mo", "shortest_distances_Å": {"its O to the face's Mo": 2.04, "its C to the face's Mo": 2.22}, "its_most_stretched_bond": "C–O, by 10%", "bader_charge_of_the_bound_molecule_e": -1.25, "binding_energy_eV": {"r²SCAN+rVV10": -2.92, "rev-vdW-DF2": -2.55, "optB88-vdW": -2.43, "spread": "0.49 eV (17%)"}, "vibrations": "calculated", "desorption": {"log10_prefactor_per_second_at_400_C": 20.0, "log10_rate_constant_per_second": {"r²SCAN+rVV10": [-8.1, -1.8, 2.1], "rev-vdW-DF2": [-4.5, 1.0, 4.4], "optB88-vdW": [-3.3, 1.9, 5.2], "spread": [4.8, 3.7, 3.1]}}}, "fastest_reaction_by_r²SCAN+rVV10_at_400_C": {"equation": "Hacac → C₅H₇O₂* + H*, by C–H scission", "doubts": ["Some of these results are doubtful; see the notes after them."], "sort": "scission of one of its C–H bonds", "lengths_at_its_top_Å": {"C–H, parting": 1.49}, "bader_charge_of_the_gas's_atoms_at_its_end_e": -1.76, "reaction_energy_eV": {"r²SCAN+rVV10": -3.53, "rev-vdW-DF2": -3.11, "optB88-vdW": -3.0, "spread": "0.53 eV (15%)"}, "vibrations": "calculated", "log10_prefactor_per_second_at_400_C": 13.3, "notes_on_the_results": {"doubts": ["Its reaction energy is that of a lower form of the product, to which no way was calculated."]}}, "other_reactions": [{"equation": "Hacac → acac* + H*, by O–H scission", "r²SCAN+rVV10": {"reaction_energy_eV": -3.8}}]}, "hydroxylated Si₃N₄": {"cell": "1.50 nm², 150 atoms before the gas, 1×1 k-points and 540 eV", "whole_molecule": {"held_by": "1 hydrogen bond between its O and the face's H", "shortest_distances_Å": {"its O to the face's H": 1.84}, "bader_charge_of_the_bound_molecule_e": 0.03, "binding_energy_eV": {"r²SCAN+rVV10": -0.8, "rev-vdW-DF2": -0.7, "optB88-vdW": -0.9, "HSE06-D3(BJ)": -0.78, "ωB97M-V": -0.85, "spread": "0.20 eV (25%)"}, "vibrations": "calculated", "desorption": {"log10_prefactor_per_second_at_400_C": 16.8, "log10_rate_constant_per_second": {"r²SCAN+rVV10": [10.6, 12.0, 12.9], "rev-vdW-DF2": [11.6, 12.8, "at once"], "optB88-vdW": [9.7, 11.3, 12.3], "HSE06-D3(BJ)": [10.8, 12.2, 13.0], "ωB97M-V": [10.1, 11.6, 12.6], "spread": [1.9, 1.5, null]}}}, "fastest_reaction_by_r²SCAN+rVV10_at_400_C": {"equation": "OH* + Hacac → acac* + H₂O", "sort": "condensation of its O–H with the face's O–H group", "lengths_at_its_top_Å": {"O–H, parting": 1.79, "Si–O, parting": 1.81, "H–O, forming": 0.98, "Si–O, forming": 1.87}, "reaction_energy_with_the_by_product_in_the_gas_eV": {"r²SCAN+rVV10": 0.16, "rev-vdW-DF2": 0.22, "optB88-vdW": 0.03, "HSE06-D3(BJ)": 0.11, "ωB97M-V": -0.01, "spread": "0.23 eV (144%)"}, "desorption_barrier_of_the_by_product_eV": {"r²SCAN+rVV10": 0.48, "rev-vdW-DF2": 0.37, "optB88-vdW": 0.43, "HSE06-D3(BJ)": 0.38, "ωB97M-V": 0.45, "spread": "0.11 eV (23%)"}, "vibrations": "calculated", "log10_prefactor_per_second_at_400_C": 11.5}, "other_reactions": [{"equation": "Hacac → acac* + H*, by O–H scission, opening one of the face's Si–N bonds", "r²SCAN+rVV10": {"reaction_energy_eV": 0.74}, "notes_on_the_results": {"doubts": ["At 400 °C its product mostly falls back."]}}]}}, "inhibitor_layers": {"Mo(110)": {"form": "a layer of C₅H₇O₂ from Hacac, held by C–Mo and O–Mo bonds (Hacac → C₅H₇O₂* + ½ H₂)", "height_Å": 4.3, "bonds_to_the_face": {"C–Mo": {"for_each_molecule": 4.0, "mean_Å": 2.37}, "O–Mo": {"for_each_molecule": 4.6, "mean_Å": 2.19}}, "share_of_the_face_hidden_from_above": 0.97, "widest_opening_from_above_Å": 0.9, "widest_opening_with_one_missing_Å": 2.8, "energy_of_adding_the_first_eV": {"r²SCAN+rVV10": -3.29, "rev-vdW-DF2": -3.01, "optB88-vdW": -2.99, "spread": "0.30 eV (9%)"}, "loss_by_H₂": {"equation": "C₅H₇O₂* + H₂ → Hacac + H*", "doubts": ["Some of these results are doubtful; see the notes after them."], "reaction_energy_with_the_by_product_in_the_gas_eV": {"r²SCAN+rVV10": 1.3, "rev-vdW-DF2": 1.06, "optB88-vdW": 1.21, "spread": "0.24 eV (18%)"}, "vibrations": "calculated", "log10_rate_per_molecule_per_second": {"rev-vdW-DF2": [-3.8, -2.2, -1.1], "optB88-vdW": [-4.4, -2.6]}, "notes_on_the_results": {"doubts": ["The layer is crowded, in that its weakest molecule gains 2.1 eV less than a lone one in r²SCAN+rVV10. Any one molecule's loss can relieve that, so a fast loss may only thin the layer."]}}}, "hydroxylated Si₃N₄": {"no_layer": "No layer was built, since by r²SCAN+rVV10 the whole molecule leaves within a second even at 100 °C, and no reaction that was found would leave a lasting product within an hour at 1 kPa and up to 400 °C."}}, "precursor_on_a_full_layer": {"Mo(110)": {"doubts": ["Some of these results are doubtful; see the notes after them."], "whole_molecule": {"held_by": "the charge that it has traded with the surface, with no bond or hydrogen bond, going by distances", "shortest_distances_Å": {"its Mo to an inhibitor's H": 2.91}, "height_of_its_Mo_above_the_undisturbed_layer's_highest_heavy_atom_Å": 2.5, "bader_charge_of_the_bound_molecule_e": -0.86, "binding_energy_eV": {"r²SCAN+rVV10": -1.92, "rev-vdW-DF2": -1.47, "optB88-vdW": -1.7, "spread": "0.45 eV (23%)"}, "vibrations": "estimated", "desorption": {"log10_prefactor_per_second_at_400_C": 16.8, "log10_rate_constant_per_second": {"r²SCAN+rVV10": [-0.3, 3.5, 5.9], "rev-vdW-DF2": [4.0, 6.9, 8.7], "optB88-vdW": [1.8, 5.2, 7.3], "spread": [4.3, 3.4, 2.8]}}}, "note_on_the_rates": "They take the molecule to wait as the bound ion, whose coverage isn't known. An empty site's rate, which is an upper limit, has a log10 of -2.4 at 400 °C in r²SCAN+rVV10.", "notes_on_the_results": {"doubts": ["The bound precursor is partly or wholly an ion, with no bond to the face or the layer. Such ions repel, so this binding holds only for about one to a cell, and doesn't show that they would fill the sites. No hybrid checked that transfer of charge, which semilocal functionals tend to overstate."]}}}, "precursor_on_a_layer_with_one_molecule_missing": {"Mo(110)": {"not_searched": ["No further reaction was searched, since in the learned potential the precursor reacts freely with the face itself."], "whole_molecule": {"held_by": "bonding of its Cl to the face's Mo and bonding of its Mo to an inhibitor's O", "shortest_distances_Å": {"its Cl to the face's Mo": 2.42}, "height_of_its_Mo_above_the_undisturbed_layer's_highest_heavy_atom_Å": 0.4, "bader_charge_of_the_bound_molecule_e": -1.38, "binding_energy_eV": {"r²SCAN+rVV10": -3.76, "rev-vdW-DF2": -2.92, "optB88-vdW": -3.13, "spread": "0.84 eV (22%)"}, "vibrations": "estimated", "desorption": {"log10_prefactor_per_second_at_400_C": 18.1, "log10_rate_constant_per_second": {"r²SCAN+rVV10": [-16.9, -9.0, -4.1], "rev-vdW-DF2": [-8.8, -2.8, 1.0], "optB88-vdW": [-10.8, -4.3, -0.3], "spread": [8.1, 6.2, 5.1]}}}, "fastest_reaction_by_r²SCAN+rVV10_at_400_C": {"equation": "MoCl₅ → MoCl₄* + Cl*", "doubts": ["Some of these results are doubtful; see the notes after them."], "sort": "scission of its Mo–Cl bond", "lengths_at_its_top_Å": {"Mo–Cl, parting": 3.25}, "reaction_energy_eV": {"r²SCAN+rVV10": -3.27, "rev-vdW-DF2": -2.59, "optB88-vdW": -2.67, "spread": "0.68 eV (21%)"}, "vibrations": "from the clean face and estimated", "log10_prefactor_per_second_at_400_C": 13.2, "notes_on_the_results": {"doubts": ["By r²SCAN+rVV10 at 400 °C its product mostly falls back, so its rate rests on the assumed further step, and would be higher if that is quicker, as when its parts move apart on the metal or one of them desorbs.", "Its saddle wasn't followed down to the reactants and the products."]}}}}, "comparison": {"about": "These are calculated steps on ideal slabs, and no forecast of whether or where a film grows, even where the methods agree. A rule that we built on such steps called 22 of 50 published cases of selective deposition rightly (44%), where always saying “no selectivity” gets 25. What follows comes from the same states as the rates above. The precursor's uptake is how often an empty site gains it for at least a second. Where the bound molecule stays that long, every collision is assumed to count, less any that a calculated saddle before that state turns back. Otherwise it's the collisions times the chance of its likeliest reaction that leaves its central atom there. It has a range where a product can fall back or carry that atom off, or where the whole molecule, if it ignored its neighbours, would fill most sites but leaves within a second, as the further step that uses that state up takes a second or no time. Where r²SCAN+rVV10 has a by-product leave within that second, its calculated exit is the further step, and gives no range. By our own criterion the inhibitor stays where a lone molecule takes the layer's form within 100 s at 100 Pa, and then can't return to the gas within a second. A form that loses an H to a metal, or an acidic one to a bare metallic nitride's N or a metal's adsorbed O (whose hop to the metal is assumed), stays instead unless it's over 0.2 eV uphill in free energy, with that H adsorbed or gone as H₂ at 0.1 Pa, and always where we lack the H's energy. The layer is then taken to be complete, unless heat removes one of its molecules, or takes one over the top of a scission on a metal (other than a β hydrogen's), within a second, which may only thin it, and the precursor then has no rate. Nor has it where a form that wouldn't last crosses such a top, or loses one of two fragments other than H, sooner than it returns to the gas. Otherwise, where no form stays the surface is taken to be clean, though a few molecules may still break there, and where only another form does, whose layer wasn't calculated, the precursor has no rate. A layer is full by our own cut-off on what a further molecule gains, and a missing molecule's site is as it was before the inhibitor came. Further bonds, cross-links and reactions of a molecule's leftover ligands are left out, and only a few sorts of loss were searched. A form that has given off a by-product is assumed not to return, though on a hydroxylated oxide it might, by taking a neighbouring OH's proton.", "the_inhibitor's_fate": {"Mo(110)": {"note": "These leave out its decomposition, which has no calculated rate.", "r²SCAN+rVV10": ["stays unless it decomposes", "stays unless it decomposes", "stays unless it decomposes"], "rev-vdW-DF2": ["stays unless it decomposes", "stays unless it decomposes", "stays but may not fill its layer"], "optB88-vdW": ["stays unless it decomposes", "stays unless it decomposes", "stays unless it decomposes"]}, "hydroxylated Si₃N₄": {"r²SCAN+rVV10": ["reacts too slowly to stay", "reacts too slowly to stay", "reacts too slowly to stay"], "rev-vdW-DF2": ["reacts too slowly to stay", "reacts too slowly to stay", "reacts too slowly to stay"], "optB88-vdW": ["reacts too slowly to stay", "reacts too slowly to stay", "reacts too slowly to stay"], "HSE06-D3(BJ)": ["reacts too slowly to stay", "reacts too slowly to stay", "reacts too slowly to stay"], "ωB97M-V": ["reacts too slowly to stay", "reacts too slowly to stay", "reacts too slowly to stay"]}}, "log10_of_the_precursor's_uptake_on_Mo(110)_over_that_on_hydroxylated Si₃N₄": {"without the inhibitor": {"r²SCAN+rVV10": [0.6, 1.4, 1.9], "rev-vdW-DF2": [1.7, 2.3, 2.7], "optB88-vdW": [0.2, 0.9, 1.5], "spread": [1.5, 1.4, 1.2]}}, "at_400_C": {"without the inhibitor": "By r²SCAN+rVV10, on Mo(110) the precursor binds by 6.8 eV and stays, and is assumed to be taken up at every collision, which is an upper limit, as any barrier on its way in is left out. On hydroxylated Si₃N₄ the precursor is taken up by reacting (O–H* + MoCl₅ → O–MoCl₄* + HCl), at very roughly 10^3 s⁻¹. On hydroxylated Si₃N₄ the top is approximate, so the rate is rough. Its calculated uptake is at least tenfold faster on Mo(110) by r²SCAN+rVV10 and rev-vdW-DF2, but within tenfold on the two by optB88-vdW. It's over 1 s⁻¹ on both by all 3 methods."}}, "run_times": {"about": "Measured hours of all the calculations that this pair draws on, most of which other records share. A card is a GPU.", "programs": ["dft", "dft", "PET-MAD-S 1.6.0", "simple-dftd3 1.7"], "r²SCAN+rVV10": {"core_hours": 1306.48}, "rev-vdW-DF2": {"core_hours": 114.64}, "optB88-vdW": {"core_hours": 113.27}, "HSE06-D3(BJ)": {"core_hours": 4.46, "card_hours": 0.07}, "ωB97M-V": {"core_hours": 0.27, "card_hours": 0.1}, "searches, and other runs": {"core_hours": 426.46, "card_hours": 0.23}}}